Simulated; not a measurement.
{"formula": "Ni4PtCu15", "space_group": "P4/mmm", "property": "Bader charges", "method": {"name": "r²SCAN, with Bader's analysis of the density", "program": "our DFT code", "known_error": "In our tests on over 100 crystals, our DFT code's and VASP's mean charges of an element differed by 0.01 e in the median, and by about 0.3 e at most, in perchlorates, where our DFT code's match a calculation with all the electrons."}, "notes": ["Sites are numbered by element in the order of the structure's list, and are given only where an element's atoms differ by 0.05 e or more.", "A Bader charge is not an oxidation state: in a salt it's usually smaller, and in an alloy it also counts how the atoms share the space.", "Our own script averages the atoms' charges, and gives any maximum of the density on a bond between two like atoms of a non-metal or metalloid to those atoms.", "Electrons between the atoms, as in an electride, count as an atom's unless the density has a maximum there.", "The values leave out spin–orbit coupling."], "structure": {"cell": {"a": 3.586, "c": 17.759}, "sites": [["Ni", "2g", 0, 0, 0.2057], ["Ni", "2g", 0, 0, 0.4019], ["Pt", "1a", 0, 0, 0], ["Cu", "1c", 0.5, 0.5, 0], ["Cu", "2e", 0, 0.5, 0.5], ["Cu", "2h", 0.5, 0.5, 0.2059], ["Cu", "2h", 0.5, 0.5, 0.402], ["Cu", "4i", 0, 0.5, 0.1075], ["Cu", "4i", 0, 0.5, 0.3039]], "relaxed_in": "r²SCAN", "starting_structure": "a calculated one from the Alexandria database"}, "values": {"mean_charges_e": {"Ni": -0.07, "Pt": -0.69, "Cu": 0.07}, "charges_of_unlike_sites_e": {"Cu1": 0.24, "Cu2": 0.02, "Cu3": 0.02, "Cu4": 0.03, "Cu5": 0.12, "Cu6": 0.02}, "mean_basin_volumes_Å3": {"Ni": 11.4, "Pt": 17.4, "Cu": 11.0}}, "ground_state": {"method": "r²SCAN", "program": "our DFT code", "energy_above_hull_meV_per_atom": 33, "magnetic_order": "none"}, "run_times": {"this_property": ["Our DFT code, r²SCAN single point with Bader charges (20 atoms, 1,014 k-points): 26 s on 16 vCPUs (AMD EPYC)."]}}